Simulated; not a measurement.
{"formula": "CH5NaO6P2", "space_group": "P2_1/c", "property": "band gap", "method": {"name": "HSE06, without phonons or spin–orbit coupling, but for the values that name the coupling", "program": "dft"}, "notes": ["Coordinates of k are in the reciprocal axes of the conventional cell."], "structure": {"cell": {"a": 7.931, "b": 8.024, "c": 11.272, "beta": 123.01}, "sites": [["Na", "2a", 0, 0, 0], ["Na", "2d", 0.5, 0, 0.5], ["H", "4e", 0.0805, 0.2034, 0.352], ["H", "4e", 0.1754, 0.023, 0.5948], ["H", "4e", 0.2768, 0.7364, 0.5036], ["H", "4e", 0.2807, -0.0295, 0.7742], ["H", "4e", 0.3882, 0.544, 0.739], ["C", "4e", 0.213, 0.0721, 0.697], ["P", "4e", 0.0205, 0.6238, 0.8225], ["P", "4e", 0.4035, 0.2298, 0.7453], ["O", "4e", 0.0233, 0.1784, 0.825], ["O", "4e", 0.1154, 0.7277, 0.4279], ["O", "4e", 0.1556, 0.0262, 0.3748], ["O", "4e", 0.308, 0.1155, 0.1583], ["O", "4e", 0.4556, 0.6495, 0.7979], ["O", "4e", 0.478, 0.7442, 0.0957]], "relaxed_in": "r²SCAN+rVV10", "starting_structure": "a measured one from the Crystallography Open Database"}, "values": {"band_gap_eV": 7.79, "gap_type": "indirect, but nearly direct", "valence_top_at": "zone-boundary point k = (0.5, 0, 0)", "conduction_bottom_at": "Γ", "least_direct_gap_eV": 7.8, "least_direct_gap_at": "Γ", "band_gap_with_spin_orbit_eV": 7.79}, "ground_state": {"method": "r²SCAN+rVV10", "program": "dft", "energy_above_hull_meV_per_atom": 30, "band_gap_eV": 6.54, "magnetic_order": "none"}, "notes_on_the_results": {"notes": ["Spin–orbit coupling doesn't change the gap in r²SCAN on this structure, and so is taken not to change HSE06's."], "on_the_method": {"known_error": "In our tests on 19 crystals other than halides to which it gave over 6 eV, HSE06 missed the measured gap, mostly an edge of absorption, by 0.65 eV on average, and was usually too narrow."}}, "run_times": {"this_property": ["HSE06 single point with band energies, 2 runs (60 atoms, 12 k-points): 24 s (bands at 1 k-point) and 34 s (bands at 6 k-points) on 16 vCPUs (AMD EPYC).", "r²SCAN single point, 2 runs (60 atoms): 9 s (18 k-points) and 15 s (60 k-points) on 16 vCPUs (AMD EPYC).", "r²SCAN single point with band energies, 2 runs (60 atoms, 18 k-points): 13 s (bands at 15 k-points) and 27 s (bands at 69 k-points) on 16 vCPUs (AMD EPYC).", "r²SCAN+SOC single point with band energies (60 atoms, 18 k-points, with a search for the band edges over many further k-points): 28 s on 16 vCPUs (AMD EPYC).", "Together these used 40 vCPU-minutes.", "Of these, the runs added for a study of the band edges with spin–orbit coupling (methods run: r²SCAN, r²SCAN+SOC) used 25 vCPU-minutes.", "A calculation may also rest on runs that weren't added for it."]}}